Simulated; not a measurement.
{"formula": "Ti2CuZn5", "space_group": "I4/mmm", "property": "orbital make-up of the electronic states", "method": {"name": "r²SCAN, with Löwdin's projections of the states", "program": "our DFT code", "known_error": "In our tests on 61 crystals, our DFT code and VASP agreed within 0.05 eV on a centre and 1 point on a share nine times in ten, but another choice of orbitals often changes a share by 10 to 60% of itself, and typically moves a centre by 0.1 eV, or by 0.3 for an early metal's d and 0.7 for a metal's p."}, "notes": ["Our DFT code projects the states on free atoms' orbitals, made orthogonal by Löwdin's method, and our own script averages over energy, so counts and shares are approximate.", "A shell's centre is the mean energy of the middle 80% of its filled states, over all its element's atoms, and its marks are the means around their 10% and 90% points. Its count includes its share of the bonds, so a formally empty shell has one too.", "In our tests against measurement (in arXiv:1505.05245 and arXiv:2007.11150), r²SCAN put the d states of Zn and Cd 1.6 to 3.2 eV too high.", "Energies are from the Fermi level, and states are counted down to −12 eV, or −17 for Ti 3d and Zn 3d. A shell may have gaps between its marks, so its centre is a mean and needn't be a level. Weight in a distant band can pull a mark far out, and the centre too.", "Densities of states are of both spins, and are converged to about 5%, except beside narrow peaks and in dips. Those at the Fermi level are averaged over about 0.1 eV, so beside a steep edge they take in its tail.", "The rest of the states lies in shells that aren't named, such as most elements' outer s, or in no orbital, as between the atoms. Most metals' empty p shells aren't projected on, so their neighbours' counts and shares take in part of that weight.", "The remaining notes are on the crystal's structure and ground state.", "r²SCAN can give a metal moments that are too large, or that the real one lacks, and can choose the wrong order."], "caution": "The crystal's structure or ground state is in some doubt; see the notes after the results.", "structure": {"cell": {"a": 3.975, "c": 14.394}, "sites": [["Ti", "4e", 0, 0, 0.2489], ["Cu", "2a", 0, 0, 0], ["Zn", "2b", 0, 0, 0.5], ["Zn", "8g", 0, 0.5, 0.1151]], "relaxed_in": "r²SCAN", "starting_structure": "a calculated one from the Alexandria database"}, "values": {"filled_shells": {"Ti 3d": {"electrons_per_atom": 3.2, "centre_eV": -1.59, "lower_mark_eV": -4.2, "upper_mark_eV": -0.4}, "Cu 3d": {"electrons_per_atom": 9.8, "centre_eV": -3.31, "lower_mark_eV": -4.3, "upper_mark_eV": -2.5}, "Zn 3d": {"electrons_per_atom": 10.0, "centre_eV": -7.6, "lower_mark_eV": -8.3, "upper_mark_eV": -7.1}}, "states_at_the_fermi_level_per_eV_per_atom": 0.35, "mean_states_per_eV_per_atom_in_ranges_from_the_fermi_level": {"−1.5 to 0 eV": 0.49, "−0.3 to 0 eV": 0.36, "0 to 0.3 eV": 0.32, "0 to 1.5 eV": 0.45}, "shares_at_the_fermi_level_percent": {"Ti 3d": 59, "Cu 3d": 2, "Zn 3d": 2, "the rest": 37}, "states_at_the_fermi_level_per_eV_per_atom_of_its_element": {"Ti 3d": 0.82, "Cu 3d": 0.065, "Zn 3d": 0.009}}, "ground_state": {"method": "r²SCAN", "program": "our DFT code", "energy_above_hull_meV_per_atom": 51, "magnetic_order": "ferromagnetic", "kind_of_order_is_decided_in_this_method": false}, "notes_on_the_results": {"notes": ["Within 1.5 eV of the Fermi level the density of states, per eV and atom and averaged over about 0.1 eV, is highest (0.72) at +1.45 eV. Within 1.5 eV of the Fermi level it is lowest (0.31) at +0.25 eV.", "The remaining notes are on the crystal's structure and ground state.", "The magnetic order is undecided, since the lowest states are too close to rank with confidence."]}, "run_times": {"this_property": ["Our DFT code, r²SCAN single point with density of states, 2 runs (8 atoms, 9×9×9 k-mesh, 17×17×17 k-mesh for the density of states, spin-polarised): 49 to 54 s each on 16 vCPUs (AMD EPYC)."]}}